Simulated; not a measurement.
{"formula": "Cu4GaP10", "space_group": "R3m", "property": "plasma frequency and Fermi velocity", "method": {"name": "r²SCAN", "program": "The DFT code and BoltzTraP2 26.3.1", "known_error": "In our tests on 28 metals, its plasma frequencies missed the measured ones by 13% in the median and were mostly too high, most of all in the magnets Fe and FeSn, at 1.7 and 2.6 times the measured."}, "notes": ["BoltzTraP2 interpolated the bands from 111 irreducible k-points. The sums over the Fermi surface are at 300 K, without spin–orbit coupling. The plasma frequency is Drude's, unscreened. All electrons are taken to have one mean free path λ, which isn't calculated. Correlations that make electrons heavier are left out."], "values": {"plasma_frequency_eV": 2.29, "rms_fermi_velocity_1e5_m_per_s": 3.42, "resistivity_times_mean_free_path_1e-16_ohm_m2": 32.6, "lowest_plasma_frequency_eV": 2.0, "highest_plasma_frequency_eV": 2.43, "resistivity_times_mean_free_path_along_best_axis_1e-16_ohm_m2": 29.5, "resistivity_times_mean_free_path_along_worst_axis_1e-16_ohm_m2": 41.5}, "structure": {"cell": {"a": 7.061, "c": 17.557}, "sites": [["Cu", "3a", 0, 0, 0], ["Cu", "9b", 0.1301, 0.8699, 0.4659], ["Ga", "3a", 0, 0, 0.5858], ["P", "3a", 0, 0, 0.1257], ["P", "9b", 0.1654, 0.8346, 0.3346], ["P", "9b", 0.1639, 0.8361, 0.8313], ["P", "9b", 0.1684, 0.8316, 0.9551]], "relaxed_in": "r²SCAN", "starting_structure": "a calculated one, made by putting other elements into a structure from the Materials Project or the Crystallography Open Database and relaxing it with the learned potential PET-OMat"}, "ground_state": {"method": "r²SCAN", "program": "dft", "energy_above_hull_meV_per_atom": 64, "magnetic_order": "none"}, "notes_on_the_results": {"notes": ["The plasma frequency is 2.43 eV in the ab plane and 2.00 along c, with a root mean square of 2.29. On their own k-mesh, these sums have 0.29 states per eV and atom at the Fermi level.", "The resistivity times λ is 29.5 × 10⁻¹⁶ Ω m² in the ab plane and 41.5 along c, with a harmonic mean of 32.6."]}, "run_times": {"this_property": ["r²SCAN single point with band energies, 3 runs (15 atoms, 6×6×6 k-mesh): from 13 s (bands at 44 k-points) to 46 s (bands at 320 k-points) on 16 vCPUs (AMD EPYC), summing to 77 s.", "BoltzTraP2, band interpolation and Boltzmann transport, 2 runs (15 atoms, 6 bands): 3 s (44 irreducible k-points) and 3 s (111 irreducible k-points) on 4 vCPUs (AMD EPYC).", "Together these used 21 vCPU-minutes."]}}